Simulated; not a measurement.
{"formula": "Cd2MnPuO6", "space_group": "R-3", "property": "relaxed structure and formation energy", "method": {"name": "r²SCAN+U (U = 1.7 eV on Mn)", "program": "dft", "known_error": "On oxides and halides with a U in our tests, it missed measured formation enthalpies by 0.03 eV per atom and volumes by 1% on average."}, "notes": ["A learned potential took the relaxation's first steps, and DFT finished it. No distortion of lower symmetry was looked for, except any that an order of spins or orbitals brings, so the crystal may be unstable against one.", "The values with spin–orbit coupling rest on a further run, with no atom moved and the spins started along c. All the others leave it out. With Pa to Cm we haven't tested the coupling's effect on the formation energy against measurement, and it can differ much between functionals and between programs.", "The hull is built from a list of measured and predicted phases of these elements, in the same method. Most of those were relaxed by a learned potential and then loosely by DFT, which in a few left the potential's cell as it was.", "The energies of the metals with a U, and of O₂, F₂ and Cl₂, each have a shift that is fitted to measured formation enthalpies.", "The density takes Pu's mass number as 244.", "Our list of phases has no other structure of this formula, so none was compared.", "A partly filled 5f shell has several states in r²SCAN, and a calculation can end in one that is up to 0.1 eV per atom above the lowest, with another gap and another ranking of the magnetic orders.", "The moments on plutonium are the spins alone, without the orbital moment, which opposes the spin and is usually as large or larger. The real moments on plutonium, and their order, may be quite different, or they may vanish.", "Plutonium has no stable isotope, so this crystal is radioactive.", "With spin–orbit coupling a gap in r²SCAN+U is usually too narrow, so it needn't be nearer the real one than the gap without.", "r²SCAN+U can choose the wrong magnetic order, or give one to a crystal that really has none."], "values": {"formation_energy_eV_per_atom": -2.105, "energy_above_hull_meV_per_atom": 116, "band_gap_eV": 0.75, "gap_is_direct": false, "least_direct_gap_eV": 0.89, "density_g_per_cm3": 8.2, "volume_Å3_per_atom": 12.55, "magnetic_order": "ferromagnetic", "kind_of_order_is_decided_in_this_method": true, "net_moment_μB_per_formula_unit": 7.0, "formation_energy_with_spin_orbit_eV_per_atom": -2.126, "band_gap_with_spin_orbit_eV": 0.6, "dimensions_of_bonding": 3, "is_polar": false, "nearest_neighbours_Å": {"Mn–O": 1.93, "Cd–O": 2.19, "Pu–O": 2.21}, "neighbours": {"Cd": "6 O (3 at 2.19 and 3 at 2.67 Å)", "Mn": "6 O at 1.93 Å [MnO₆ octahedron]", "Pu": "6 O at 2.21 Å [PuO₆ octahedron]", "O": "1 Mn at 1.93 Å, 2 Cd at 2.19 and 2.67 Å and 1 Pu at 2.21 Å"}, "shortest_distances_of_other_pairs_Å": {"Cd–Mn": 3.29, "Cd–Pu": 3.31, "Cd–Cd": 3.65, "Mn–Pu": 3.98}, "lowest_mixture_of_other_formulas": [{"formula": "Cd2Mn3O8", "space_group": "C2/m", "share_of_atoms": 0.433, "formation_energy_eV_per_atom": -1.761, "structure_is_from": "the Materials Project"}, {"formula": "PuO2", "space_group": "Fm-3m", "share_of_atoms": 0.3, "formation_energy_eV_per_atom": -3.679, "structure_is_from": "the Materials Project"}, {"formula": "CdO", "space_group": "Fm-3m", "share_of_atoms": 0.267, "formation_energy_eV_per_atom": -1.331, "structure_is_from": "the Materials Project"}], "energy_above_that_mixture_meV_per_atom": 116}, "structure": {"cell": {"a": 5.483, "c": 14.459}, "sites": [["Cd", "6c", 0, 0, 0.2708], ["Mn", "3a", 0, 0, 0], ["Pu", "3b", 0, 0, 0.5], ["O", "18f", -0.0197, 0.3868, 0.2578]], "relaxed_in": "r²SCAN+U (U = 1.7 eV on Mn)", "before_relaxation": {"source": "a calculated one from the Alexandria database", "space_group": "R-3", "cell": {"a": 5.649, "c": 14.605}, "sites": [["Cd", "6c", 0, 0, 0.2735], ["Mn", "3a", 0, 0, 0], ["Pu", "3b", 0, 0, 0.5], ["O", "18f", 0.0127, 0.3959, 0.2529]]}}, "notes_on_the_results": {"notes": ["Through its 6 O, Cd shares a face with 1 Pu, edges with 3 Cd and 3 Mn, and corners with 3 Pu. Through its 6 O, Mn shares edges with 6 Cd, and corners with 6 Pu. Through its 6 O, Pu shares faces with 2 Cd, and corners with 6 Cd and 6 Mn.", "The formation energy is relative to hcp Cd, Mn's fitted energy, distorted δ-Pu (not its usual form, antiferromagnetic in r²SCAN, unlike the real metal) and O₂'s fitted energy.", "Occupations of the d shells' natural orbitals, out of 1 for each spin, with U = 1.7 eV on Mn: Mn, majority 0.99 × 3, 0.54 × 2 and minority 0.29 × 2, 0.11, 0.10 × 2.", "The band gap is indirect, from Γ to the zone-boundary point k = (0, 0.5, 1). Both edges of the gap belong to the majority spin. The least direct gap within one spin lies at the zone-boundary point k = (0, 0.5, 1). r²SCAN puts the filled 5f levels of plutonium too high and the empty ones too low, so the real gap may be much wider than r²SCAN's, as it was by 1.5 to 2 eV in our tests of three dioxides. Here k is in the reciprocal axes of the conventional cell."]}, "run_times": {"relaxation_and_ground_state": ["The learned potential PET-OMat, first guess at the structure, which DFT may not use (10 atoms): 6 s on 4 vCPUs (AMD EPYC).", "r²SCAN+U single point, 6 runs (10 atoms, spin-polarised): from 18 s (4×4×4 k-mesh) to 32 s (256 k-points, light settings) on 4 vCPUs (Intel Xeon), summing to 2.6 min.", "r²SCAN+U single point, 9 runs (spin-polarised): from 12 s (10 atoms, 4×4×4 k-mesh) to 99 s (20 atoms, 200 k-points) on 16 vCPUs, summing to 5.7 min.", "r²SCAN+U search for the lowest filling of the orbitals (10 atoms, 25 k-points, spin-polarised, light settings): 20 s on 4 vCPUs (Intel Xeon).", "r²SCAN+U relaxation, 4 runs (spin-polarised): from 77 s (10 atoms, 162 k-points, 7 steps) to 7.3 min (20 atoms, 72 k-points, 10 steps) on 16 vCPUs (Intel Xeon), summing to 18 min.", "r²SCAN+U single point with band energies, 2 runs (10 atoms, 400 k-points, spin-polarised): 24 s (bands at 173 k-points) and 26 s (bands at 10 k-points) on 16 vCPUs (Intel Xeon).", "r²SCAN+U single point with band energies (10 atoms, 98 k-points, bands at 13 k-points, spin-polarised): 34 s on 4 vCPUs (Intel Xeon).", "r²SCAN+U+SOC single point with band energies, 2 runs (10 atoms, 98 k-points): 41 s (bands at 13 k-points) and 1.8 min (with a search for the band edges over many further k-points) on 16 vCPUs.", "Together these used 7.5 vCPU-hours."]}}